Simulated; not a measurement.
{"formula": "ScPd3Cu2", "space_group": "Cmmm", "property": "Bader charges", "method": {"name": "r²SCAN, with Bader's analysis of the density", "program": "our DFT code", "known_error": "In our tests on over 100 crystals, our DFT code's and VASP's mean charges of an element differed by 0.01 e in the median, and by about 0.3 e at most, in perchlorates, where our DFT code's match a calculation with all the electrons."}, "notes": ["Sites are numbered by element in the order of the structure's list, and are given only where an element's atoms differ by 0.05 e or more.", "A Bader charge is not an oxidation state: in a salt it's usually smaller, and in an alloy it also counts how the atoms share the space.", "Our own script averages the atoms' charges, and gives any maximum of the density on a bond between two like atoms of a non-metal or metalloid to those atoms.", "Electrons between the atoms, as in an electride, count as an atom's unless the density has a maximum there."], "values": {"mean_charges_e": {"Sc": 1.63, "Pd": -0.62, "Cu": 0.11}, "charges_of_unlike_sites_e": {"Pd1": -0.53, "Pd2": -0.66, "Cu1": 0.03, "Cu2": 0.21, "Cu3": 0.11}, "mean_basin_volumes_Å3": {"Sc": 9.7, "Pd": 17.8, "Cu": 12.0}}, "structure": {"cell": {"a": 4.411, "b": 13.178, "c": 5.994}, "sites": [["Sc", "4i", 0, 0.1576, 0], ["Pd", "4k", 0, 0, 0.2686], ["Pd", "8n", 0, 0.335, 0.2596], ["Cu", "2b", 0.5, 0, 0], ["Cu", "2c", 0.5, 0, 0.5], ["Cu", "4j", 0, 0.1713, 0.5]], "relaxed_in": "r²SCAN", "starting_structure": "a calculated one from the Alexandria database"}, "ground_state": {"method": "r²SCAN", "program": "our DFT code", "energy_above_hull_meV_per_atom": 101, "magnetic_order": "none"}, "run_times": {"this_property": ["Our DFT code, r²SCAN single point with Bader charges (12 atoms, 540 k-points): 20 s on 16 vCPUs (Intel Xeon)."]}}